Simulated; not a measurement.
{"material": "amorphous SiO₂/largely crystalline HfO₂ with an oxide layer of 75% Sr and 25% Lu", "family": "dipole layers between amorphous silica and largely crystalline hafnia", "design": {"dopant": "Sr", "codopant": "Lu", "share": 25}, "added_cations_1e14_per_cm2": {"Lu": 1.81, "Sr": 5.44}, "method": "Learned potentials made this structure. NEP89 quenched the two films, and PET-MAD relaxed them, and then, with every mass set to 25 u, melted the middle of the stack at 5000 K, held it at 3200 K for 4.5 ps, cooled it to 1400 K in 9 ps and then to 100 K, and relaxed it. r²SCAN at 500 eV (PAW, Γ point, dipole correction) then relaxed it for up to 12 steps, towards 0.12 eV/Å. Atoms tagged 0 stayed where the potentials put them, and those tagged 2 moved as one body. The undoped stacks' and crystalline oxides' values were calculated beforehand in the DFT code, with the same PAW files. A threshold shift is the vacuum step of a blank, which is the same stack with a layer of HfO₂, less this stack's.", "check_against_measurements": "This method missed its check: for six elements, differences between mean shifts were 0.32 V off, where 0.25 was allowed and predicting no change gives 0.44. That supports a large change's direction, and not its size. The other quantities are unchecked. No measured shift was compared for Lu. Measured with Sr alone, in other stacks: the most negative of five caps of unknown dose (Kirsch et al., Applied Physics Letters, 2008), whose shifts were 0.25 to 0.6 V in size (Sivasubramani et al., VLSI Symposium 2007).", "limits": "There is no silicon channel, gate metal or fixed charge, and the layer was put at the interface by hand. The potentials have no explicit long-range electrostatics. PET-MAD's energies favour large dipoles more than r²SCAN's do, so it probably exaggerates differences between layers. The slab's free faces can set its gap. The melt's height is fixed by an assumed volume for each oxide, which the added thickness mostly repeats.", "note": "This is one small glass. Its step scatters from glass to glass by 0.6 to 1.2 V, depending on the layer, so only the mean of many is a prediction. A state's shares are as the DFT code divides it among the atoms, and another division would give other shares.", "zero_of_the_shifts": "The blank only adds HfO₂ to HfO₂, which should shift nothing, yet its vacuum step lies 0.26 ± 0.05 V from that of the stack with no layer, for an unknown cause. So the zero of these shifts is unsure by about that much, and those from the blank were mostly more negative than the measured ones.", "threshold_shift_of_all_cells_V": {"mean": -1.041, "standard_error": 0.085, "cells": 128, "mean_from_the_stack_with_no_layer": -0.776}, "r2SCAN": {"vacuum_step_hafnia_less_silica_eV": 0.686, "slab_gap_eV": 3.223, "highest_filled_state_shares": {"Si": 0.0, "O": 0.95, "Hf": 0.04, "Sr": 0.0, "Lu": 0.01}, "lowest_empty_state_shares": {"Si": 0.26, "O": 0.65, "Hf": 0.01, "Sr": 0.08, "Lu": 0.0}, "threshold_shift_V": -2.469, "largest_force_left_eV_per_angstrom": 0.101, "dopants": {"Lu": {"effective_coordination_number": 6.71, "oxygen_bond_angstrom": 2.26, "share_of_its_oxygens_on_Si": 0.29, "share_of_its_oxygens_on_Hf": 0.93}, "Sr": {"effective_coordination_number": 4.97, "oxygen_bond_angstrom": 2.507, "share_of_its_oxygens_on_Si": 0.77, "share_of_its_oxygens_on_Hf": 0.46}}, "Si_O_Si_bridges": 39, "oxygens_on_one_Si": 18, "O_O_bonds": 0}, "structure_from_the_learned_potentials": {"cell_angstrom": [10.5, 10.5, 29.0], "elements": "Si Si Si O O Si O Si O O O O O Si O Si O Si O O O Si O O Si O O O O O Si Si Si O Si Si O Si O O O O Si O Si O O O O O Si Si O O O Si Si O O O Si O O Si O O O O O O O O O O Hf O Hf Hf Hf O O Hf O O O O O O Hf Hf O Hf Hf O O Hf Hf O O Hf Hf Hf O O O Hf O Hf O Hf Hf O O O O O Hf O O Hf O O O O O O O O O O Hf O O O O O Hf O O Hf O O O Hf O Sr Sr O Sr Sr O Lu O O Sr O Sr O O O Lu", "tags": "01111111100001010101110111110010001100111110011111000000000100001001011121112222112112211221212212122121211122121112112211112121121122212122222111111111111111111", "positions_angstrom": [[6.223, 4.49, 6.453], [6.286, 4.494, 9.58], [8.409, 2.483, 10.652], [4.46, 5.603, 12.318], [9.162, 4.424, 13.883], [1.373, 5.554, 10.832], [0.688, 5.152, 9.377], [0.208, 4.714, 13.444], [0.19, 5.385, 11.941], [4.187, 0.811, 5.802], [7.568, 8.087, 5.904], [6.368, 3.982, 7.981], [7.666, 4.291, 5.705], [2.512, 9.374, 16.332], [9.73, 7.758, 7.385], [2.394, 2.438, 13.288], [4.166, 2.169, 7.996], [5.941, 4.679, 15.556], [9.373, 4.705, 7.639], [8.449, 2.273, 12.248], [3.725, 3.218, 12.769], [3.653, 0.364, 11.743], [4.89, 8.663, 6.257], [0.888, 5.615, 14.563], [6.828, 7.522, 16.115], [7.491, 3.765, 10.342], [5.833, 6.321, 15.425], [4.225, 7.996, 12.925], [3.679, 10.112, 8.096], [10.27, 10.38, 7.113], [7.266, 10.238, 9.383], [9.988, 9.17, 8.126], [6.169, 7.696, 6.713], [6.127, 0.39, 8.278], [5.968, 7.649, 9.823], [3.97, 4.31, 11.576], [9.416, 6.224, 5.355], [9.2, 7.764, 5.85], [9.8, 2.882, 9.836], [2.483, 4.386, 10.915], [2.911, 9.477, 11.264], [2.118, 6.968, 11.19], [3.441, 7.925, 11.519], [8.571, 9.499, 8.804], [10.389, 3.931, 8.652], [6.536, 6.1, 10.086], [6.625, 9.072, 10.429], [7.821, 1.068, 10.113], [4.437, 7.63, 10.231], [5.979, 1.747, 15.459], [9.216, 4.729, 6.009], [3.746, 9.859, 6.476], [6.428, 7.874, 8.336], [5.076, 3.48, 5.847], [2.205, 9.547, 5.935], [0.645, 10.102, 5.779], [0.906, 2.618, 6.11], [0.977, 9.071, 8.746], [0.717, 1.18, 5.307], [4.931, 3.964, 10.282], [3.995, 2.358, 6.376], [5.842, 6.102, 6.414], [2.51, 2.918, 5.984], [4.596, 0.791, 8.759], [4.071, 1.001, 10.249], [0.59, 2.769, 7.73], [10.373, 3.712, 5.433], [2.278, 1.212, 12.176], [10.183, 8.895, 5.084], [4.866, 0.482, 12.684], [5.9, 8.498, 17.007], [3.919, 10.215, 16.154], [9.779, 4.615, 22.094], [8.629, 1.869, 15.465], [8.285, 5.066, 18.119], [6.388, 0.546, 18.143], [1.03, 0.48, 22.387], [6.279, 8.388, 23.484], [2.775, 3.141, 23.486], [6.279, 9.862, 22.094], [4.429, 3.26, 20.106], [9.647, 2.182, 19.692], [6.278, 1.889, 21.901], [3.135, 0.897, 18.211], [7.919, 8.317, 19.84], [4.527, 1.845, 23.859], [1.029, 1.85, 23.859], [4.612, 0.605, 20.187], [6.163, 1.918, 19.816], [9.778, 3.143, 23.486], [2.78, 9.865, 22.1], [9.773, 7.526, 19.713], [6.276, 3.14, 23.485], [10.104, 6.157, 18.149], [1.029, 7.098, 23.859], [9.782, 8.392, 23.488], [4.69, 9.893, 18.262], [2.779, 1.892, 21.9], [2.2, 8.139, 15.402], [4.528, 0.478, 22.385], [4.526, 5.726, 22.379], [7.211, 2.018, 16.981], [6.282, 7.138, 21.897], [2.802, 5.882, 18.21], [8.024, 1.845, 23.857], [0.831, 10.017, 18.547], [4.533, 5.927, 20.262], [2.728, 2.103, 19.787], [8.03, 7.095, 23.853], [1.028, 5.731, 22.383], [6.354, 7.16, 19.795], [1.025, 4.292, 23.912], [6.197, 5.653, 18.334], [9.942, 8.749, 18.05], [0.973, 3.258, 13.253], [4.527, 4.286, 23.907], [7.869, 2.962, 14.01], [0.98, 3.272, 20.021], [9.785, 1.894, 21.902], [2.779, 8.39, 23.486], [1.017, 5.993, 20.275], [7.791, 3.061, 18.885], [9.952, 1.038, 18.158], [8.012, 1.037, 20.341], [8.027, 4.287, 23.908], [8.181, 5.774, 20.063], [9.781, 9.864, 22.099], [0.986, 8.601, 20.033], [9.953, 3.713, 17.935], [6.278, 4.612, 22.094], [1.096, 4.779, 18.684], [1.061, 0.769, 20.21], [4.53, 7.093, 23.852], [2.777, 7.142, 21.899], [9.789, 7.144, 21.9], [7.276, 4.094, 16.342], [8.027, 5.727, 22.381], [2.628, 3.373, 18.019], [2.776, 4.614, 22.097], [8.028, 0.476, 22.386], [4.531, 9.535, 23.911], [8.027, 9.536, 23.911], [1.031, 9.54, 23.916], [4.429, 4.636, 18.585], [6.311, 4.245, 14.01], [3.246, 6.233, 14.555], [5.619, 9.896, 14.507], [1.191, 10.313, 16.453], [6.52, 6.54, 12.943], [10.232, 7.562, 15.962], [4.473, 4.308, 16.096], [2.797, 7.416, 19.754], [8.033, 6.713, 16.823], [4.793, 8.439, 19.583], [1.468, 0.589, 9.601], [2.556, 2.041, 14.827], [0.403, 2.112, 16.171], [5.468, 2.835, 17.936], [7.393, 8.193, 14.742], [2.689, 8.876, 17.942], [3.951, 2.101, 16.453]]}, "structure_after_r2SCAN": {"cell_angstrom": [10.5, 10.5, 29.0], "elements": "Si Si Si O O Si O Si O O O O O Si O Si O Si O O O Si O O Si O O O O O Si Si Si O Si Si O Si O O O O Si O Si O O O O O Si Si O O O Si Si O O O Si O O Si O O O O O O O O O O Hf O Hf Hf Hf O O Hf O O O O O O Hf Hf O Hf Hf O O Hf Hf O O Hf Hf Hf O O O Hf O Hf O Hf Hf O O O O O Hf O O Hf O O O O O O O O O O Hf O O O O O Hf O O Hf O O O Hf O Sr Sr O Sr Sr O Lu O O Sr O Sr O O O Lu", "tags": "01111111100001010101110111110010001100111110011111000000000100001001011121112222112112211221212212122121211122121112112211112121121122212122222111111111111111111", "positions_angstrom": [[6.223, 4.49, 6.453], [6.359, 4.452, 9.578], [8.462, 2.428, 10.632], [4.58, 5.405, 12.3], [9.352, 4.174, 13.884], [1.473, 5.42, 10.847], [0.72, 5.107, 9.399], [0.39, 4.439, 13.457], [0.341, 5.184, 11.983], [4.187, 0.811, 5.802], [7.568, 8.087, 5.904], [6.368, 3.982, 7.981], [7.666, 4.291, 5.705], [2.88, 9.034, 16.151], [9.73, 7.758, 7.385], [2.572, 2.22, 13.254], [4.166, 2.169, 7.996], [6.256, 4.333, 15.445], [9.373, 4.705, 7.639], [8.659, 2.108, 12.178], [3.847, 2.995, 12.63], [3.804, 0.169, 11.732], [4.89, 8.663, 6.257], [1.181, 5.267, 14.558], [7.182, 7.165, 15.933], [7.56, 3.746, 10.384], [6.158, 5.97, 15.302], [4.491, 7.818, 12.83], [3.679, 10.112, 8.096], [10.27, 10.38, 7.113], [7.251, 10.219, 9.375], [9.988, 9.17, 8.126], [6.169, 7.696, 6.713], [6.127, 0.39, 8.278], [6.012, 7.596, 9.824], [4.063, 4.151, 11.517], [9.416, 6.224, 5.355], [9.2, 7.764, 5.85], [9.82, 2.851, 9.794], [2.584, 4.255, 10.835], [3.062, 9.295, 11.239], [2.223, 6.822, 11.223], [3.583, 7.744, 11.51], [8.571, 9.499, 8.804], [10.389, 3.931, 8.652], [6.625, 6.056, 10.06], [6.624, 9.042, 10.417], [7.788, 1.069, 10.069], [4.472, 7.455, 10.144], [6.406, 1.43, 15.252], [9.216, 4.729, 6.009], [3.746, 9.859, 6.476], [6.428, 7.874, 8.336], [5.076, 3.48, 5.847], [2.205, 9.547, 5.935], [0.645, 10.102, 5.779], [0.906, 2.618, 6.11], [0.977, 9.071, 8.746], [0.717, 1.18, 5.307], [5.016, 3.853, 10.218], [3.995, 2.358, 6.376], [5.842, 6.102, 6.414], [2.51, 2.918, 5.984], [4.596, 0.791, 8.759], [4.09, 0.93, 10.257], [0.59, 2.769, 7.73], [10.373, 3.712, 5.433], [2.408, 0.946, 12.222], [10.183, 8.895, 5.084], [5.063, 0.304, 12.604], [6.25, 8.168, 16.778], [4.273, 9.884, 15.939], [10.173, 4.17, 21.915], [9.014, 1.5, 15.338], [8.663, 4.676, 17.932], [6.774, 0.132, 17.944], [1.424, 0.035, 22.208], [6.673, 7.944, 23.305], [3.169, 2.697, 23.308], [6.673, 9.418, 21.916], [4.813, 2.831, 19.938], [10.016, 1.773, 19.542], [6.672, 1.445, 21.723], [3.539, 0.496, 18.057], [8.299, 7.877, 19.659], [4.921, 1.401, 23.68], [1.423, 1.406, 23.681], [5.034, 0.157, 20.005], [6.538, 1.501, 19.655], [10.173, 2.699, 23.308], [3.174, 9.42, 21.922], [10.156, 7.108, 19.545], [6.67, 2.696, 23.307], [10.475, 5.765, 17.954], [1.423, 6.654, 23.681], [10.176, 7.948, 23.31], [5.079, 9.484, 18.096], [3.173, 1.448, 21.722], [2.508, 7.843, 15.183], [4.923, 0.034, 22.207], [4.92, 5.282, 22.201], [7.61, 1.607, 16.858], [6.676, 6.694, 21.718], [3.177, 5.484, 18.006], [8.419, 1.401, 23.679], [1.197, 9.614, 18.384], [4.911, 5.496, 20.081], [3.097, 1.695, 19.626], [8.424, 6.651, 23.674], [1.422, 5.287, 22.205], [6.737, 6.724, 19.636], [1.419, 3.848, 23.734], [6.576, 5.231, 18.151], [10.304, 8.36, 17.893], [1.129, 2.98, 13.198], [4.921, 3.842, 23.729], [8.095, 2.631, 14.013], [1.357, 2.863, 19.835], [10.179, 1.45, 21.724], [3.174, 7.946, 23.308], [1.399, 5.57, 20.085], [8.173, 2.649, 18.706], [10.309, 0.63, 18.013], [8.396, 0.621, 20.16], [8.421, 3.843, 23.73], [8.568, 5.34, 19.873], [10.175, 9.42, 21.921], [1.375, 8.189, 19.849], [10.322, 3.317, 17.756], [6.672, 4.168, 21.916], [1.472, 4.377, 18.5], [1.454, 0.353, 20.034], [4.924, 6.649, 23.674], [3.172, 6.697, 21.721], [10.184, 6.7, 21.722], [7.625, 3.713, 16.144], [8.422, 5.282, 22.203], [3.018, 2.96, 17.866], [3.17, 4.17, 21.919], [8.423, 0.032, 22.208], [4.925, 9.091, 23.732], [8.421, 9.092, 23.733], [1.425, 9.096, 23.738], [4.808, 4.225, 18.42], [6.526, 3.91, 13.881], [3.552, 5.871, 14.605], [5.954, 9.542, 14.286], [1.569, 9.977, 16.308], [6.804, 6.141, 12.838], [10.554, 7.232, 15.806], [4.812, 3.956, 16.025], [3.184, 7.003, 19.57], [8.376, 6.36, 16.658], [5.193, 8.001, 19.373], [1.496, 0.519, 9.767], [2.846, 1.854, 14.773], [0.744, 1.752, 16.07], [5.86, 2.424, 17.766], [7.729, 7.804, 14.534], [3.082, 8.483, 17.733], [4.325, 1.712, 16.325]]}, "run_times": ["melt and quench of 2 cells with the learned potential PET-MAD, 64 runs (161 atoms): 2,335 to 5,266 s each on 4 vCPUs (AMD EPYC, Intel Xeon).", "r²SCAN relaxation, 128 runs (161 atoms): 110 to 1,275 s each on 16 vCPUs (AMD EPYC, Intel Xeon).", "HSE06 single point, 4 runs (161 atoms): 382 to 676 s each on 16 vCPUs (AMD EPYC)."]}